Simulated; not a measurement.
{"formula": "SrCrSi4O10", "space_group": "P4/ncc", "property": "electric field gradients and quadrupole couplings", "method": {"name": "r²SCAN+U (U = 1 eV on Cr)", "program": "dft", "known_error": "In our tests on 74 crystals, none a known magnet or with a U, 83 quadrupole couplings lay typically 10% from the measured ones, but small ones can be far off, and in four salts with nearly degenerate d orbitals Fe's Mössbauer splittings were mostly 1.6 to 3 times too large."}, "notes": ["The gradients are for atoms at rest. Vzz is the tensor's principal value of largest size. A coupling is the size of eQVzz/h, for the isotope's tabulated quadrupole moment Q (Stone, IAEA, INDC(NDS)-0833, 2021). A site's number counts its element's sites in the structure's order.", "The gradients are those of the magnetic state, whose order, uneven filling of the orbitals or slight distortion can give a site a gradient or an asymmetry that the structure's symmetry forbids. Where it makes a site's atoms differ, the largest is given. An NQR line leaves out the hyperfine field of that order, which would split it.", "The remaining notes are on the crystal's structure and ground state.", "In our tests on oxides, the gap in r²SCAN with a U missed measured ones by 0.5 eV on average, and was about as often too wide as too narrow.", "r²SCAN+U can choose the wrong magnetic order, or give one to a crystal that really has none."], "caution": "The crystal's structure or ground state is in some doubt; see the notes after the results.", "structure": {"origin_choice": 2, "cell": {"a": 7.469, "c": 15.612}, "sites": [["Sr", "4b", 0.75, 0.25, 0], ["Cr", "4c", 0.25, 0.25, 0.0859], ["Si", "16g", 0.0089, 0.0731, 0.3494], ["O", "8f", 0.5365, 0.4635, 0.25], ["O", "16g", 0.0018, 0.2114, 0.8685], ["O", "16g", 0.0105, 0.1318, 0.0858]], "relaxed_in": "r²SCAN+U (U = 1 eV on Cr)", "starting_structure": "a measured one from the Crystallography Open Database"}, "values": {"sites": {"Sr": {"Vzz_1e21_V_per_m2": 0.23, "asymmetry": 0.0, "isotope": "87Sr", "quadrupole_coupling_size_MHz": 1.73, "highest_NQR_line_MHz": 0.288}, "Cr": {"Vzz_1e21_V_per_m2": 6.61, "asymmetry": 0.0, "isotope": "53Cr", "quadrupole_coupling_size_MHz": 24.0, "highest_NQR_line_MHz": 12.0}, "Si": {"Vzz_1e21_V_per_m2": -3.07, "asymmetry": 0.28}, "O1": {"Vzz_1e21_V_per_m2": 9.74, "asymmetry": 0.08, "Vzz_axis": "towards a neighbouring Si", "isotope": "17O", "quadrupole_coupling_size_MHz": 6.03, "highest_NQR_line_MHz": 1.81}, "O2": {"Vzz_1e21_V_per_m2": 8.68, "asymmetry": 0.3, "Vzz_axis": "at right angles to c", "isotope": "17O", "quadrupole_coupling_size_MHz": 5.37, "highest_NQR_line_MHz": 1.58}, "O3": {"Vzz_1e21_V_per_m2": 5.2, "asymmetry": 0.55, "Vzz_axis": "towards a neighbouring Si", "isotope": "17O", "quadrupole_coupling_size_MHz": 3.22, "highest_NQR_line_MHz": 0.917}}}, "ground_state": {"method": "r²SCAN+U", "program": "dft", "energy_above_hull_meV_per_atom": 3, "magnetic_order": "antiferromagnetic", "kind_of_order_is_decided_in_this_method": false}, "notes_on_the_results": {"notes": ["By Löwdin's projections, O1's p orbital along the axis of Vzz holds 1.59 electrons, and the two across it 1.82 each on average; O2's p orbital along the axis of Vzz holds 1.60 electrons, and the two across it 1.81 each on average; O3's p orbital along the axis of Vzz holds 1.64 electrons, and the two across it 1.77 each on average. These counts move charge from anions to cations, so they compare only between sites with like neighbours, and to about 0.03 electron. In our tests such counts followed large changes of a gradient, but not always those of about 10%.", "The remaining notes are on the crystal's structure and ground state.", "The lowest calculated mixture of competing phases rests on the fitted energy of Cr, with which that metal's compounds are usually off by 0.1 eV for each of its atoms, and seldom by over 0.3. Alloys and other metal-rich compounds of Cr are left out in r²SCAN+U, and one of them might lower the mixture.", "The magnetic order is undecided, since the lowest states are too close to rank with confidence.", "The gap depends on the order: in r²SCAN+U and on the same k-points, another state, with a net moment of 2.0 μB per formula unit, has a gap that is 0.13 eV narrower.", "The electrons with a U may settle in several states, and this is the lowest that a search found in this cell."]}, "run_times": {"this_property": ["r²SCAN+U single point with electric field gradients (64 atoms, 75 k-points, spin-polarised): 2.0 min on 16 vCPUs (AMD EPYC).", "r²SCAN+U single point (64 atoms, 75 k-points, spin-polarised): 2.2 min on 16 vCPUs (AMD EPYC).", "Together these used 67 vCPU-minutes."]}}